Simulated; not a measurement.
{"formula": "TaAl3", "space_group": "I4/mmm", "property": "relaxed structure and ground state", "method": {"name": "OFR2", "program": "VASP 6.6.1", "in_general": "The crystal is relaxed with density functional theory in VASP, a plane-wave PAW code, using OFR2, a meta-GGA functional that takes the density's Laplacian in place of the orbitals' kinetic energy, with spin. DFT starts from a learned potential's guess (PET-MAD or PET-OMat) where that lies near the starting structure, and from the starting structure too where the guess goes far. A few collinear magnetic orders are tried wherever a moment survives, and the relaxation keeps the starting symmetry unless such an order lowers it. All this is at 0 K, for perfectly ordered crystals, without zero-point energy, spin–orbit coupling, a Hubbard U or long-range dispersion forces. VASP gives the energies, forces and stresses, and our own optimiser moves the atoms and the cell, with the stress corrected for the finite cutoff. In our tests 14 of 17 magnets with up to four atoms gave a result, for 4 to 38 core-hours each, and most larger ones hadn't after three hours on 16 CPUs. Its stress missed its energy's slope by enough to move the volumes of elemental H, Mn and Fe by 4 to 5%, and its forces on Zr were noisy by up to 0.08 eV/Å. Two elements that it doesn't take here converged in it to energies that seem too low by over 0.1 eV per atom, and a compound could do the same.", "caveats": ["In our tests this functional took one or more elements, which it isn't run on, to energies that seem too low by over 0.1 eV per atom. A compound could do the same."]}, "values": {"volume_Å3_per_atom": 15.51, "density_g_per_cm3": 7.01, "formation_energy_eV_per_atom": -0.34, "band_gap_eV": 0.0, "magnetic_order": "none"}, "structure": {"cell": {"a": 3.826, "c": 8.477}, "sites": [["Ta", "2a", 0, 0, 0], ["Al", "2b", 0, 0, 0.5], ["Al", "4d", 0, 0.5, 0.25]], "relaxed_in": "OFR2", "starting_structure": "a measured one from the Crystallography Open Database", "before_relaxation": {"space_group": "I4/mmm", "cell": {"a": 3.841, "c": 8.54}, "sites": [["Ta", "2a", 0, 0, 0], ["Al", "2b", 0, 0, 0.5], ["Al", "4d", 0, 0.5, 0.25]]}}, "measured": ["Measured at an unlisted temperature: a = 3.841 Å and c = 8.540 Å (Condron et al., Inorganic Chemistry, 2003; COD 4312726). The relaxed volume is 1.5% smaller."], "notes_on_the_results": {"notes": ["Relaxed TaAl₃: space group I4/mmm, 4 atoms in the primitive cell, 15.51 Å³ per atom, 7.01 g/cm³", "Neighbours: Ta has 12 Al (4 at 2.71 and 8 at 2.86 Å) [cuboctahedron]. Al1 has 4 Ta at 2.71 Å and 8 Al at 2.86 Å [cuboctahedron]. Al2 has 8 Al (4 at 2.71 and 4 at 2.86 Å) and 4 Ta at 2.86 Å [cuboctahedron]. The shortest Ta–Ta distance is 3.83 Å.", "Formation energy: −0.340 eV per atom, from bcc Ta (space group Im-3m) and fcc Al (space group Fm-3m).", "Magnetism: no moments survive from a start with parallel spins.", "Band gap (OFR2): none, as the valence and conduction bands overlap, by at least 0.49 eV. The density of states at the Fermi level, averaged over about 0.1 eV, is 0.17 per eV per atom."]}, "run_times": {"this_calculation": ["VASP, OFR2 single point (4 atoms, 75 k-points, spin-polarised, light settings): 48 s on 4 vCPUs (Intel Xeon).", "The learned potential PET-OMat, finite-difference Hessian to precondition DFT's relaxation, 2 runs (4 atoms): 8 to 10 s each on 4 vCPUs.", "VASP, OFR2 relaxation (4 atoms, 400 k-points, 3 steps): 2.5 min on 4 vCPUs (AMD EPYC).", "VASP, OFR2 relaxation (4 atoms, 2,025 k-points, 3 steps): 2.5 min on 16 vCPUs (Intel Xeon).", "VASP, OFR2 single point with band energies (4 atoms, 800 k-points, bands at 772 k-points): 6.8 min on 4 vCPUs (AMD EPYC).", "Together these used 82 vCPU-minutes."]}}